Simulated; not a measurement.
{"formula": "Ir2B3", "space_group": "P6_3/mmc", "property": "plasma frequency and Fermi velocity", "method": {"name": "r²SCAN", "program": "The DFT code and BoltzTraP2 26.3.1", "known_error": "In our tests on 28 metals, its plasma frequencies missed the measured ones by 13% in the median and were mostly too high, most of all in the magnets Fe and FeSn, at 1.7 and 2.6 times the measured."}, "notes": ["BoltzTraP2 interpolated the bands from 192 irreducible k-points. The sums over the Fermi surface are at 300 K, without spin–orbit coupling. The plasma frequency is Drude's, unscreened. All electrons are taken to have one mean free path λ, which isn't calculated. Correlations that make electrons heavier are left out."], "structure": {"cell": {"a": 3.111, "c": 12.115}, "sites": [["Ir", "4f", "1/3", "2/3", 0.6389], ["B", "2c", "1/3", "2/3", 0.25], ["B", "4f", "1/3", "2/3", 0.0392]], "relaxed_in": "r²SCAN", "starting_structure": "a calculated one from the Alexandria database"}, "values": {"plasma_frequency_eV": 4.7, "rms_fermi_velocity_1e5_m_per_s": 6.41, "resistivity_times_mean_free_path_1e-16_ohm_m2": 14.8, "lowest_plasma_frequency_eV": 2.16, "highest_plasma_frequency_eV": 5.55, "resistivity_times_mean_free_path_along_best_axis_1e-16_ohm_m2": 10.7, "resistivity_times_mean_free_path_along_worst_axis_1e-16_ohm_m2": 62.3}, "ground_state": {"method": "r²SCAN", "program": "dft", "energy_above_hull_meV_per_atom": 64, "magnetic_order": "none"}, "notes_on_the_results": {"notes": ["The plasma frequency is 5.55 eV in the ab plane and 2.16 along c, with a root mean square of 4.70.", "The resistivity times λ is 10.7 × 10⁻¹⁶ Ω m² in the ab plane and 62.3 along c, with a harmonic mean of 14.8."]}, "run_times": {"this_property": ["r²SCAN single point with band energies (10 atoms, 676 k-points, bands at 81 k-points): 13 s on 4 vCPUs (AMD EPYC).", "r²SCAN single point with band energies, 2 runs (10 atoms, 676 k-points): 7 s (bands at 192 k-points) and 8 s (bands at 320 k-points) on 16 vCPUs (AMD EPYC).", "BoltzTraP2, band interpolation and Boltzmann transport, 2 runs (10 atoms): 7 s (5 bands, 81 irreducible k-points) and 9 s (6 bands, 192 irreducible k-points) on 4 vCPUs (AMD EPYC).", "Together these used 5.9 vCPU-minutes."]}}